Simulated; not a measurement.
{"formula": "Co10GeB3", "space_group": "Fm-3m", "property": "Bader charges", "method": {"name": "r²SCAN, with Bader's analysis of the density", "program": "our DFT code", "known_error": "In our tests on over 100 crystals, our DFT code's and VASP's mean charges of an element differed by 0.01 e in the median, and by about 0.3 e at most, in perchlorates, where our DFT code's match a calculation with all the electrons."}, "notes": ["Sites are numbered by element in the order of the structure's list, and are given only where an element's atoms differ by 0.05 e or more.", "A Bader charge is not an oxidation state: in a salt it's usually smaller, and in an alloy it also counts how the atoms share the space.", "Our own script averages the atoms' charges, and gives any maximum of the density on a bond between two like atoms of a non-metal or metalloid to those atoms.", "Electrons between the atoms, as in an electride, count as an atom's unless the density has a maximum there.", "The remaining notes are on the crystal's structure and ground state.", "r²SCAN puts the magnetic metals Cr, Fe and Co too low in energy beside many of their compounds, so one that has been made can seem unstable, most of all where that element is among its competing phases.", "r²SCAN can give a metal moments that are too large, or that the real one lacks, and can choose the wrong order."], "structure": {"cell": {"a": 10.333}, "sites": [["Co", "32f", 0.3803, 0.3803, 0.3803], ["Co", "48h", 0, 0.1675, 0.1675], ["Ge", "8c", 0.25, 0.25, 0.25], ["B", "24e", 0.2796, 0, 0]], "relaxed_in": "r²SCAN", "starting_structure": "a calculated one from the Alexandria database"}, "values": {"mean_charges_e": {"Co": 0.12, "Ge": 0.26, "B": -0.48}, "charges_of_unlike_sites_e": {"Co1": 0.02, "Co2": 0.18}, "mean_basin_volumes_Å3": {"Co": 10.3, "Ge": 12.9, "B": 7.4}}, "ground_state": {"method": "r²SCAN", "program": "our DFT code", "energy_above_hull_meV_per_atom": 61, "magnetic_order": "ferromagnetic"}, "run_times": {"this_property": ["Our DFT code, r²SCAN single point with Bader charges (28 atoms, 7×7×7 k-mesh, spin-polarised): 70 s on 16 vCPUs (AMD EPYC)."]}}